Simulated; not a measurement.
{"formula": "Li2Al2Si3O10·2H2O", "space_group": "Fdd2", "property": "refractive index and optical absorption", "method": {"name": "r²SCAN by independent particles, moved to HSE06's gap, without excitons, local fields, phonons or spin–orbit coupling", "program": "dft", "known_error": "In our tests on 54 crystals with direct gaps over 1.2 eV, it missed the refractive index measured below the gap by 3% on average, while Abbe numbers were about a quarter too high, and absorption near the edge was often only half the measured."}, "notes": ["The onsets share the error of HSE06's gap. In our tests on 19 crystals other than halides to which it gave over 6 eV, HSE06 missed the measured gap, mostly an edge of absorption, by 0.65 eV on average, and was usually too narrow.", "The remaining notes are on the crystal's structure and ground state.", "The gap in r²SCAN is typically 20 to 30% too narrow, by our tests."], "structure": {"cell": {"a": 17.453, "b": 18.71, "c": 6.459}, "sites": [["Li", "16b", 0.0294, 0.2051, 0], ["Al", "16b", 0.0362, 0.4074, 0.266], ["H", "16b", 0.0311, 0.3473, 0.8466], ["H", "16b", 0.0908, 0.3043, 0.7181], ["Si", "8a", 0, 0, 0.3795], ["Si", "16b", 0.1035, 0.0334, 0.0099], ["O", "16b", 0.0083, 0.428, 0.0146], ["O", "16b", 0.0387, 0.3028, 0.7694], ["O", "16b", 0.0428, 0.0929, 0.9316], ["O", "16b", 0.0628, 0.3182, 0.2852], ["O", "16b", 0.0771, 0.0054, 0.2387], ["O", "16b", 0.1082, 0.4663, 0.3507]], "relaxed_in": "r²SCAN", "starting_structure": "a calculated one from the Open Quantum Materials Database"}, "values": {"refractive_index_at_long_wavelengths": 1.49, "electronic_permittivity": 2.22, "refractive_index_at_589_nm": 1.5, "refractive_index_at_589_nm_by_polarisation": {"along a": 1.5, "along b": 1.5, "along c": 1.49}, "birefringence_at_long_wavelengths": 0.01, "birefringence_at_589_nm": 0.011, "abbe_number": 80, "onset_of_direct_absorption_at_1_per_μm_eV": 7.71, "onset_above_band_gap_eV": 1.0, "onset_of_direct_absorption_at_10_per_μm_eV": 8.36, "direct_absorption_at_589_nm_per_μm": 0, "efficiency_of_an_ideal_solar_cell_0.5_μm_thick_by_direct_absorption_percent": 0.0}, "ground_state": {"method": "r²SCAN", "program": "dft", "energy_above_hull_meV_per_atom": 16, "magnetic_order": "none"}, "notes_on_the_results": {"notes": ["Every transition is moved up by 1.16 eV, which makes the least direct gap 6.71 eV, as in HSE06. That is also its band gap.", "The transition across r²SCAN's least direct gap, at Γ, is forbidden or nearly so: its Kane energy 2|p|²/m is under 0.01 eV. The first transition at that point whose mean Kane energy is 1 eV or more lies 1.04 eV higher.", "Direct absorption that is under 1 per μm, but can still matter in a thick piece, begins at the least direct gap of 6.71 eV.", "Some polarisation reaches 1 per μm at 7.62 eV, and at 7.76 eV all of them do, a spread of 0.14 eV. By axis, it is first reached at 7.62 eV along a, 7.70 eV along b and 7.76 eV along c.", "Up to 14 eV, the mean ε₂, smoothed, has a peak of 2.6 at 12.3 eV."]}, "run_times": {"this_property": ["HSE06 single point with band energies (46 atoms, 12 k-points, bands at 3 k-points): 58 s on 16 vCPUs (AMD EPYC).", "r²SCAN single point with independent-particle optics, 2 runs (46 atoms, 45 k-points): 23 s (1 k-point for the optics, 86 empty bands) and 4.5 min (129 empty bands) on 16 vCPUs (AMD EPYC).", "Together these used 94 vCPU-minutes."]}}